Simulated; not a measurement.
{"material": "amorphous SiO₂/largely crystalline HfO₂ with an oxide layer of 75% Sm and 25% Al", "family": "dipole layers between amorphous silica and largely crystalline hafnia", "design": {"dopant": "Sm", "codopant": "Al", "share": 25}, "added_cations_1e14_per_cm2": {"Al": 1.81, "Sm": 5.44}, "method": "Learned potentials made this structure. NEP89 quenched the two films, and PET-MAD relaxed them, and then, with every mass set to 25 u, melted the middle of the stack at 5000 K, held it at 3200 K for 4.5 ps, cooled it to 1400 K in 9 ps and then to 100 K, and relaxed it. r²SCAN in our DFT code at 500 eV (PAW, Γ point, dipole correction) then relaxed it for up to 12 steps, towards 0.12 eV/Å. Atoms tagged 0 stayed where the potentials put them, and those tagged 2 moved as one body. The undoped stacks' and crystalline oxides' values were calculated beforehand in our DFT code, with the same PAW files. A threshold shift is the vacuum step of a blank, which is the same stack with a layer of HfO₂, less this stack's. The learned potential is poor for open 4f shells, so it melted Y in place of Sm, and only the DFT relaxation tells the two apart. There Sm is trivalent, with its 4f electrons held in the core, so their levels are left out of the gap.", "check_against_measurements": "This method missed its check: for six elements, differences between mean shifts were 0.32 V off, where 0.25 was allowed and predicting no change gives 0.44. That supports a large change's direction, and not its size. The other quantities are unchecked. Measured with Al alone, in other stacks: +40 mV for each 10¹⁴/cm² (Suarez-Segovia et al., IEEE Electron Device Letters), and +0.12 V for 0.56 nm of its oxide (Zheng et al., IEEE Transactions on Electron Devices, 2022). No measured shift was compared for Sm.", "limits": "There is no silicon channel, gate metal or fixed charge, and the layer was put at the interface by hand. The potentials have no explicit long-range electrostatics. PET-MAD's energies favour large dipoles more than r²SCAN's do, so it probably exaggerates differences between layers. The slab's free faces can set its gap. The melt's height is fixed by an assumed volume for each oxide, which the added thickness mostly repeats.", "note": "This is one small glass. Its step scatters from glass to glass by 0.6 to 1.2 V, depending on the layer, so only the mean of many is a prediction. A state's shares are as our DFT code divides it among the atoms, and another division would give other shares.", "caution": "Some of these results are doubtful; see the notes after them.", "zero_of_the_shifts": "The blank only adds HfO₂ to HfO₂, which should shift nothing, yet its vacuum step lies 0.26 ± 0.05 V from that of the stack with no layer, for an unknown cause. So the zero of these shifts is unsure by about that much, and those from the blank were mostly more negative than the measured ones.", "threshold_shift_of_all_cells_V": {"mean": -0.41, "standard_error": 0.08, "cells": 128, "mean_from_the_stack_with_no_layer": -0.145}, "r2SCAN": {"vacuum_step_hafnia_less_silica_eV": -1.277, "slab_gap_eV": 4.153, "highest_filled_state_shares": {"O": 0.94, "Si": 0.04, "Hf": 0.0, "Sm": 0.02, "Al": 0.0}, "lowest_empty_state_shares": {"O": 0.41, "Si": 0.0, "Hf": 0.58, "Sm": 0.01, "Al": 0.0}, "threshold_shift_V": 0.302, "largest_force_left_eV_per_angstrom": 0.252, "dopants": {"Al": {"effective_coordination_number": 3.97, "oxygen_bond_angstrom": 1.737, "share_of_its_oxygens_on_Si": 0.29, "share_of_its_oxygens_on_Hf": 0.43}, "Sm": {"effective_coordination_number": 4.84, "oxygen_bond_angstrom": 2.301, "share_of_its_oxygens_on_Si": 0.4, "share_of_its_oxygens_on_Hf": 0.5}}, "Si_O_Si_bridges": 44, "oxygens_on_one_Si": 8, "O_O_bonds": 0}, "structure_from_the_learned_potentials": {"cell_angstrom": [10.5, 10.5, 29.0], "elements": "O O O O O O Si O Si Si Si O O O O O Si Si Si O O O O O O Si Si Si O O O Si O O O O Si O O O O Si O O O O Si Si O O Si Si O O Si O O O O O Si Si Si Si O O O Si O O O Si O O Hf O O Hf O Hf O O O Hf O Hf O O O O Hf O Hf Hf Hf Hf O O O O O O Hf O O O Hf O Hf O O O O Hf O O Hf Hf O O O Hf O O Hf O Hf O O O Hf Hf O O O Hf Hf O O O O Hf O O O O O O O Sm O Sm O Sm Sm Sm O O Sm O Al O O Al", "tags": "10111001101101000101001001100010000101111001000010001111001111100101010121112212222122111221211121121122211112112222121221122112211122122111222111111111111111111111", "positions_angstrom": [[7.709, 2.621, 9.767], [5.072, 6.774, 6.479], [5.765, 5.762, 9.783], [7.963, 4.395, 11.664], [2.415, 8.63, 11.323], [7.881, 7.636, 6.142], [1.552, 8.604, 6.484], [5.806, 8.254, 10.874], [4.212, 5.301, 9.778], [4.148, 9.952, 6.317], [8.391, 0.149, 11.854], [3.502, 6.459, 10.631], [2.979, 3.093, 6.386], [3.809, 2.118, 12.892], [3.766, 5.393, 8.209], [9.77, 1.144, 8.574], [4.413, 2.364, 6.618], [5.922, 8.797, 12.429], [8.202, 1.289, 8.977], [3.913, 3.9, 10.57], [1.189, 4.68, 7.968], [5.832, 3.13, 6.31], [1.722, 0.466, 12.373], [2.469, 7.542, 7.349], [9.342, 5.638, 5.421], [2.097, 7.098, 11.016], [4.638, 0.858, 13.712], [9.357, 4.074, 5.867], [6.7, 7.83, 8.333], [0.802, 9.751, 7.348], [1.06, 6.692, 9.843], [0.252, 5.694, 8.829], [4.373, 0.968, 5.769], [9.897, 6.681, 7.829], [2.63, 5.498, 5.886], [7.981, 6.81, 10.34], [3.447, 0.871, 8.771], [8.185, 1.751, 12.204], [0.8, 10.036, 10.021], [5.909, 2.885, 11.763], [9.619, 6.249, 12.112], [7.42, 2.819, 6.59], [1.883, 1.278, 8.588], [4.253, 4.698, 13.081], [0.444, 3.66, 5.78], [4.423, 2.023, 8.206], [1.805, 4.212, 6.511], [0.62, 0.262, 8.587], [7.312, 9.616, 12.514], [3.784, 10.035, 7.909], [9.432, 7.019, 6.288], [6.34, 7.835, 6.756], [4.825, 9.968, 12.84], [9.749, 4.887, 9.806], [6.508, 7.216, 9.834], [1.678, 6.487, 12.481], [8.34, 2.939, 5.181], [7.462, 1.465, 7.523], [5.882, 7.509, 13.443], [3.417, 0.395, 10.327], [4.443, 3.465, 12.1], [8.792, 5.559, 10.927], [0.28, 6.061, 13.179], [3.541, 6.37, 6.934], [8.438, 3.956, 7.266], [8.105, 0.123, 10.184], [2.795, 9.296, 5.612], [7.44, 2.904, 11.342], [5.598, 9.187, 6.192], [10.25, 7.038, 14.403], [0.24, 7.899, 5.745], [2.085, 10.193, 11.046], [7.805, 3.155, 21.8], [6.58, 4.967, 19.466], [2.909, 6.645, 19.676], [6.358, 3.017, 17.747], [7.804, 10.156, 21.801], [3.966, 1.401, 22.298], [1.442, 5.166, 19.452], [1.3, 6.65, 23.393], [7.848, 1.403, 23.758], [10.332, 6.652, 21.999], [10.332, 3.152, 22.001], [7.68, 3.095, 19.555], [2.595, 4.901, 23.769], [1.301, 3.15, 23.393], [9.03, 10.199, 18.147], [5.509, 5.208, 15.73], [8.892, 1.465, 20.196], [7.848, 4.903, 23.756], [6.555, 3.15, 23.387], [3.858, 8.423, 20.2], [9.218, 4.901, 22.285], [2.584, 3.336, 19.628], [5.331, 4.994, 17.758], [7.767, 10.287, 19.711], [0.154, 1.401, 23.813], [1.04, 10.452, 18.46], [6.286, 0.345, 17.206], [5.408, 1.4, 23.819], [3.838, 4.875, 20.241], [0.963, 2.808, 18.548], [1.301, 10.15, 23.393], [0.154, 4.902, 23.815], [2.554, 6.654, 21.812], [9.039, 4.706, 20.086], [10.306, 4.616, 18.469], [1.489, 8.151, 19.456], [4.986, 1.462, 18.335], [10.331, 10.15, 22.002], [8.93, 0.917, 15.835], [3.507, 1.416, 20.046], [5.079, 10.151, 22.006], [6.555, 6.65, 23.386], [2.595, 1.404, 23.77], [5.408, 8.4, 23.818], [6.353, 8.826, 16.996], [9.218, 1.401, 22.286], [3.896, 3.234, 18.101], [2.553, 3.155, 21.81], [7.806, 6.655, 21.8], [7.697, 6.718, 19.456], [3.885, 6.318, 18.005], [2.596, 8.403, 23.767], [3.967, 8.4, 22.296], [8.979, 8.504, 20.192], [10.286, 8.626, 18.538], [5.408, 4.9, 23.818], [7.847, 8.402, 23.755], [0.929, 0.133, 15.636], [2.627, 9.982, 19.65], [10.427, 1.318, 17.207], [0.154, 8.4, 23.815], [5.079, 3.151, 22.006], [6.706, 8.574, 19.06], [6.555, 10.15, 23.388], [9.219, 8.401, 22.285], [7.826, 8.409, 15.726], [9.006, 3.026, 17.942], [3.759, 10.282, 18.008], [5.079, 6.65, 22.004], [3.966, 4.9, 22.297], [2.553, 10.157, 21.811], [9.425, 6.663, 18.439], [8.433, 4.265, 15.28], [9.656, 10.23, 12.753], [0.277, 5.309, 16.547], [5.94, 1.459, 14.407], [6.834, 6.554, 17.485], [2.793, 9.331, 16.159], [0.469, 4.585, 13.806], [7.427, 6.236, 15.29], [0.505, 2.671, 15.759], [9.542, 9.555, 14.811], [1.684, 1.582, 14.11], [4.186, 6.412, 14.378], [2.399, 7.213, 15.33], [0.38, 8.306, 16.671], [7.299, 2.263, 15.827], [3.48, 0.51, 14.837], [10.188, 4.13, 15.309], [6.356, 1.357, 19.784], [4.795, 8.35, 15.978], [0.794, 6.847, 15.84]]}, "structure_after_r2SCAN": {"cell_angstrom": [10.5, 10.5, 29.0], "elements": "O O O O O O Si O Si Si Si O O O O O Si Si Si O O O O O O Si Si Si O O O Si O O O O Si O O O O Si O O O O Si Si O O Si Si O O Si O O O O O Si Si Si Si O O O Si O O O Si O O Hf O O Hf O Hf O O O Hf O Hf O O O O Hf O Hf Hf Hf Hf O O O O O O Hf O O O Hf O Hf O O O O Hf O O Hf Hf O O O Hf O O Hf O Hf O O O Hf Hf O O O Hf Hf O O O O Hf O O O O O O O Sm O Sm O Sm Sm Sm O O Sm O Al O O Al", "tags": "10111001101101000101001001100010000101111001000010001111001111100101010121112212222122111221211121121122211112112222121221122112211122122111222111111111111111111111", "positions_angstrom": [[7.708, 2.62, 9.78], [5.072, 6.774, 6.479], [5.809, 5.673, 9.718], [8.217, 4.335, 11.723], [2.558, 8.619, 11.142], [7.881, 7.636, 6.142], [1.552, 8.604, 6.484], [5.785, 8.17, 10.796], [4.256, 5.224, 9.745], [4.148, 9.952, 6.317], [8.358, 0.073, 11.724], [3.561, 6.337, 10.663], [2.979, 3.093, 6.386], [4.024, 1.865, 12.588], [3.766, 5.393, 8.209], [9.77, 1.144, 8.574], [4.413, 2.364, 6.618], [5.957, 8.672, 12.345], [8.202, 1.289, 8.977], [3.992, 3.796, 10.49], [1.189, 4.68, 7.968], [5.832, 3.13, 6.31], [1.747, 0.374, 12.386], [2.469, 7.542, 7.349], [9.342, 5.638, 5.421], [2.183, 7.091, 10.946], [4.754, 0.706, 13.586], [9.357, 4.074, 5.867], [6.7, 7.83, 8.333], [0.802, 9.751, 7.348], [1.119, 6.662, 9.809], [0.252, 5.694, 8.829], [4.373, 0.968, 5.769], [9.897, 6.681, 7.829], [2.63, 5.498, 5.886], [7.977, 6.737, 10.318], [3.447, 0.871, 8.771], [8.12, 1.661, 12.164], [0.818, 10.033, 10.009], [6.044, 3.212, 11.886], [9.751, 6.333, 11.931], [7.42, 2.819, 6.59], [1.883, 1.278, 8.588], [3.884, 4.386, 13.122], [0.444, 3.66, 5.78], [4.423, 2.023, 8.206], [1.805, 4.212, 6.511], [0.62, 0.262, 8.587], [7.309, 9.538, 12.418], [3.784, 10.035, 7.909], [9.432, 7.019, 6.288], [6.34, 7.835, 6.756], [4.814, 9.743, 12.827], [9.764, 4.834, 9.747], [6.518, 7.138, 9.787], [1.761, 6.605, 12.446], [8.34, 2.939, 5.181], [7.462, 1.465, 7.523], [6.004, 7.329, 13.282], [3.43, 0.421, 10.32], [4.453, 3.365, 12.032], [8.863, 5.534, 10.884], [0.358, 6.076, 13.033], [3.541, 6.37, 6.934], [8.438, 3.956, 7.266], [8.018, 0.082, 10.086], [2.795, 9.296, 5.612], [7.516, 2.926, 11.36], [5.598, 9.187, 6.192], [10.211, 6.968, 14.257], [0.24, 7.899, 5.745], [2.114, 10.171, 11.02], [8.007, 3.271, 21.463], [6.784, 5.046, 19.185], [3.141, 6.734, 19.32], [6.536, 3.047, 17.516], [8.006, 10.272, 21.464], [4.168, 1.517, 21.961], [1.665, 5.274, 19.176], [1.503, 6.766, 23.056], [8.05, 1.519, 23.421], [10.535, 6.768, 21.662], [10.534, 3.268, 21.664], [7.876, 3.197, 19.287], [2.798, 5.017, 23.432], [1.503, 3.266, 23.056], [9.269, 10.319, 17.811], [5.733, 5.083, 15.518], [9.087, 1.559, 19.826], [8.05, 5.019, 23.419], [6.758, 3.266, 23.05], [4.055, 8.509, 19.878], [9.42, 5.017, 21.948], [2.77, 3.448, 19.322], [5.504, 5.012, 17.541], [7.866, 10.42, 19.281], [0.357, 1.517, 23.476], [1.255, 10.564, 18.196], [6.65, 0.231, 17.474], [5.611, 1.516, 23.482], [4.09, 4.972, 19.884], [1.117, 2.909, 18.352], [1.504, 10.266, 23.056], [0.356, 5.018, 23.478], [2.757, 6.77, 21.474], [9.23, 4.857, 19.81], [10.498, 4.737, 18.222], [1.804, 8.225, 18.853], [5.204, 1.541, 18.176], [10.533, 10.266, 21.665], [9.05, 1.202, 15.6], [3.714, 1.524, 19.751], [5.281, 10.267, 21.669], [6.757, 6.766, 23.05], [2.798, 1.52, 23.433], [5.61, 8.516, 23.481], [6.387, 8.76, 16.875], [9.42, 1.517, 21.949], [4.069, 3.298, 17.79], [2.755, 3.271, 21.473], [8.008, 6.77, 21.463], [7.911, 6.795, 19.205], [4.036, 6.344, 17.613], [2.798, 8.519, 23.43], [4.17, 8.516, 21.959], [9.212, 8.636, 19.867], [10.462, 8.755, 18.256], [5.61, 5.016, 23.481], [8.05, 8.518, 23.418], [1.03, 0.36, 15.462], [2.841, 10.078, 19.345], [10.568, 1.471, 17.017], [0.356, 8.515, 23.478], [5.281, 3.266, 21.669], [6.885, 8.56, 18.95], [6.757, 10.265, 23.051], [9.421, 8.516, 21.948], [7.848, 8.583, 15.563], [9.174, 3.234, 17.657], [4.017, 10.372, 17.76], [5.282, 6.766, 21.667], [4.168, 5.016, 21.96], [2.755, 10.273, 21.474], [9.616, 6.777, 18.134], [8.629, 4.408, 14.946], [9.69, 10.154, 12.464], [0.45, 5.397, 16.327], [6.092, 1.254, 14.232], [6.926, 6.671, 17.233], [2.8, 9.411, 16.004], [0.603, 4.571, 13.555], [7.577, 6.407, 14.927], [0.693, 2.851, 15.635], [9.597, 9.754, 14.646], [1.9, 1.868, 13.93], [4.18, 6.298, 14.306], [2.406, 7.274, 15.159], [0.381, 8.481, 16.325], [7.402, 2.563, 15.441], [3.603, 0.613, 14.738], [10.346, 4.235, 15.103], [6.516, 1.559, 19.667], [4.878, 8.381, 15.741], [0.803, 6.96, 15.648]]}, "notes_on_the_results": {"known_limit": "Where our DFT code holds a lanthanide's 4f shell in the core, it uses pslibrary's PAW files with an added f projector. That projector was set by agreement with VASP, so a repeat in VASP isn't wholly independent. "}, "run_times": ["melt and quench of 2 cells with the learned potential PET-MAD, 64 runs (164 atoms): 2,030 to 4,439 s each on 4 vCPUs (AMD EPYC, Intel Xeon).", "r²SCAN relaxation in our DFT code, 128 runs (164 atoms): 111 to 1,265 s each on 16 vCPUs (AMD EPYC, Intel Xeon).", "HSE06 single point in our DFT code, 4 runs (164 atoms): 467 to 897 s each on 16 vCPUs (AMD EPYC, Intel Xeon)."]}